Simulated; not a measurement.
{"material": "amorphous Al₀.₈Nb₀.₂O₁.₇ on 4H-SiC", "family": "amorphous insulators on GaN and silicon carbide", "design": {"channel": "4H-SiC", "host": "Al", "guest": "Nb", "share": 0.2, "nitrogen": 0}, "what": "one cell of amorphous Al₀.₈Nb₀.₂O₁.₇", "formula": "Al35Nb9O75", "method": "Quenched from the melt with the learned potential PET-MAD, which also gave the vibrations, and relaxed with its cell in r²SCAN (our DFT code). The gap with vibrations is from one snapshot, so its difference from the gap at rest is noisy. A gap is at Γ. It passes over one filled level for every 20 anions, and up to as many empty ones that are spread over fewer than ten atoms. Our DFT code is version 0.2.0, and VASP is version 6.6.1, in our patched build r10. PET-MAD gives forces in two ways, as the gradient of its energy and by a quicker direct prediction, which needn't agree with it. This cell was quenched with the gradient, and the glasses in the method's own check against measurements with the direct forces. The optical permittivity is from r²SCAN in VASP.", "check_against_measurements": {"summary": "Barriers for holes were compared with 18 photoemission values from three groups, mostly of simple oxides on GaN. A change of insulator within one group's values was 0.63 eV off, against 1.03 eV for predicting no change, but among the metal oxides alone it was hardly better than predicting no change. Barriers for electrons failed the same check (1.6 eV off, no better than no change), and oxynitrides, the interface's own dipole and the other properties are unchecked.", "properties": {"barrier for holes": {"bar": "missed, with an error in a change of 0.63 eV, where 0.5 was allowed and predicting no change gives 1.03", "least_change_taken_as_resolved": "0.65 eV"}}, "failed": {"barrier for electrons": "an error in a change of 1.63 eV, against a bar of 0.50 and 1.60 for predicting no change"}}, "known_limit": "Against 12 measured cases on GaN and SiC, ten of this method's conduction edges were within about 0.8 eV, as often high as low. MgO's was about 3 eV too low, and that of an oxide of Al and Ti 1.5 eV too high. So a change in the barrier for electrons between insulators was no better than predicting none.", "caveats": ["By our own rule, a cell is partly crystallised if its cations' strongest Bragg peak is over half a perfect crystal's. Glassy ones have 0.15 to 0.4 of it, and some lie between.", "The hybrid's gaps of these glasses can miss those of real films by about 2 eV either way. Silica's is 9.9 eV against a measured 8.9 (Afanas'ev and Stesmans, 2000), and MgO's barriers on GaN are 2.3 eV for holes and 0.1 for electrons, against a measured 1.2 and 2.8 (Supardan and colleagues, 2019)."], "quench_ps": 14.1, "partly_crystallised": false, "density_g_cm3": 3.363, "optical_permittivity_zz": 3.053, "gap_ev": {"r2scan": 4.416, "hse06": 5.593, "dielectric_dependent_pbe0": 7.145, "dielectric_dependent_pbe0_with_vibrations": 6.777}, "cations": {"Al": {"anions_around": 4.457, "median_bond_angstrom": 1.802}, "Nb": {"anions_around": 5.222, "median_bond_angstrom": 1.907}}, "largest_force_left_ev_angstrom": 0.014, "structure_from_learned_potential": {"lattice_angstrom": [[11.4, 0.0, 0.0], [0.0, 11.4, 0.0], [0.0, 0.0, 11.4]], "sites_fractional": [["O", 0.171, 0.0786, 0.7204], ["Al", 0.3262, 0.7334, 0.7543], ["O", 0.5162, 0.3485, 0.6162], ["O", 0.7252, 0.9728, 0.1226], ["Al", 0.913, 0.9156, 0.5852], ["O", 0.4266, 0.6467, 0.6751], ["Al", 0.6603, 0.0496, 0.8504], ["O", 0.4742, 0.4881, 0.3012], ["O", 0.9287, 0.3133, 0.9128], ["Al", 0.6232, 0.9828, 0.5973], ["O", 0.334, 0.4563, 0.74], ["O", 0.6853, 0.6613, 0.7322], ["O", 0.8575, 0.8113, 0.4802], ["O", 0.3091, 0.7831, 0.4365], ["O", 0.294, 0.8667, 0.6746], ["O", 0.1493, 0.4886, 0.9231], ["O", 0.9725, 0.0394, 0.5084], ["O", 0.5143, 0.0521, 0.2434], ["Al", 0.4316, 0.1934, 0.2564], ["Al", 0.7807, 0.3255, 0.1877], ["O", 0.9235, 0.32, 0.226], ["O", 0.3396, 0.797, 0.1888], ["O", 0.6447, 0.8591, 0.3292], ["O", 0.1025, 0.8734, 0.8559], ["O", 0.1341, 0.3108, 0.8157], ["Al", 0.9978, 0.8572, 0.2003], ["Nb", 0.122, 0.6159, 0.0464], ["O", 0.1344, 0.4557, 0.6018], ["Al", 0.4241, 0.2941, 0.4847], ["Al", 0.0286, 0.9522, 0.9686], ["O", 0.5811, 0.0846, 0.7128], ["Al", 0.4883, 0.2199, 0.7041], ["O", 0.2661, 0.5877, 0.2872], ["Al", 0.8215, 0.0734, 0.2018], ["Al", 0.1027, 0.3675, 0.4842], ["O", 0.7518, 0.6946, 0.0753], ["O", 0.5326, 0.2211, 0.3991], ["Al", 0.09, 0.0081, 0.406], ["O", 0.9525, 0.2052, 0.695], ["Nb", 0.8315, 0.5672, 0.7573], ["O", 0.1324, 0.2493, 0.0549], ["O", 0.7047, 0.3885, 0.4134], ["O", 0.994, 0.5658, 0.7527], ["Al", 0.3346, 0.9015, 0.526], ["O", 0.8767, 0.747, 0.7681], ["Nb", 0.4267, 0.7374, 0.0378], ["O", 0.7431, 0.1889, 0.2752], ["Al", 0.7389, 0.8203, 0.749], ["O", 0.7149, 0.8998, 0.8856], ["Al", 0.8035, 0.6207, 0.2065], ["Al", 0.4321, 0.4899, 0.6215], ["O", 0.4912, 0.2697, 0.1314], ["O", 0.2804, 0.6418, 0.0343], ["O", 0.2233, 0.0085, 0.4958], ["O", 0.3033, 0.1225, 0.1864], ["Al", 0.7928, 0.8603, 0.3435], ["Al", 0.0732, 0.3613, 0.9683], ["O", 0.9519, 0.3468, 0.481], ["O", 0.7369, 0.48, 0.1556], ["O", 0.1028, 0.8778, 0.3253], ["O", 0.7051, 0.6334, 0.3305], ["O", 0.7881, 0.2277, 0.5369], ["Al", 0.2287, 0.1346, 0.5865], ["Nb", 0.1773, 0.4793, 0.7541], ["O", 0.6718, 0.0455, 0.4616], ["O", 0.7386, 0.2507, 0.0556], ["O", 0.1143, 0.9684, 0.0987], ["Nb", 0.606, 0.5191, 0.3826], ["O", 0.8922, 0.9666, 0.2866], ["O", 0.0268, 0.6852, 0.9432], ["Al", 0.8704, 0.1822, 0.98], ["Al", 0.6774, 0.551, 0.0206], ["Al", 0.6867, 0.1994, 0.421], ["O", 0.5786, 0.0861, 0.9782], ["O", 0.5363, 0.6221, 0.038], ["O", 0.8802, 0.7527, 0.2658], ["O", 0.7818, 0.9488, 0.6615], ["O", 0.9225, 0.8709, 0.0503], ["O", 0.5631, 0.5729, 0.5347], ["Al", 0.1546, 0.9243, 0.7203], ["Al", 0.3092, 0.4474, 0.3426], ["O", 0.3542, 0.4419, 0.4954], ["Al", 0.0189, 0.4295, 0.2506], ["Nb", 0.5698, 0.2728, 0.991], ["O", 0.927, 0.1166, 0.1037], ["O", 0.7676, 0.1642, 0.8515], ["O", 0.1438, 0.4123, 0.344], ["Nb", 0.2338, 0.7445, 0.297], ["O", 0.0878, 0.1265, 0.3083], ["O", 0.0538, 0.4695, 0.1052], ["O", 0.9958, 0.0867, 0.8969], ["O", 0.0399, 0.8524, 0.6473], ["O", 0.189, 0.6629, 0.7593], ["O", 0.093, 0.7254, 0.1749], ["O", 0.5989, 0.8392, 0.6556], ["O", 0.3693, 0.1907, 0.599], ["Al", 0.5727, 0.0001, 0.1082], ["Al", 0.8463, 0.2782, 0.7779], ["Al", 0.7688, 0.8469, 0.0326], ["Al", 0.0692, 0.1738, 0.7916], ["O", 0.8427, 0.5539, 0.5435], ["O", 0.0713, 0.6606, 0.4518], ["O", 0.3957, 0.7767, 0.8822], ["O", 0.6072, 0.4238, 0.9585], ["O", 0.3416, 0.2907, 0.3434], ["O", 0.7936, 0.5413, 0.9074], ["O", 0.1204, 0.2217, 0.5301], ["Al", 0.948, 0.1948, 0.5395], ["Al", 0.0366, 0.7301, 0.7895], ["O", 0.4809, 0.2521, 0.8518], ["O", 0.9222, 0.5468, 0.295], ["Al", 0.5681, 0.691, 0.6388], ["Nb", 0.1465, 0.1236, 0.1572], ["Al", 0.8137, 0.3911, 0.534], ["Al", 0.5613, 0.976, 0.3714], ["O", 0.4748, 0.9583, 0.5007], ["Nb", 0.9216, 0.6524, 0.4304], ["O", 0.5258, 0.8641, 0.0654], ["O", 0.798, 0.4007, 0.6978]]}, "structure_after_r2scan": {"lattice_angstrom": [[11.287, 0.169, -0.147], [0.169, 11.42, 0.041], [-0.147, 0.041, 11.423]], "sites_fractional": [["O", 0.1735, 0.0786, 0.7211], ["Al", 0.3252, 0.7298, 0.7534], ["O", 0.5182, 0.3455, 0.616], ["O", 0.7289, 0.9714, 0.1226], ["Al", 0.91, 0.9163, 0.5856], ["O", 0.4269, 0.6443, 0.676], ["Al", 0.6619, 0.0503, 0.8505], ["O", 0.4696, 0.4915, 0.2986], ["O", 0.9278, 0.3128, 0.9122], ["Al", 0.6219, 0.9821, 0.5959], ["O", 0.339, 0.4556, 0.7425], ["O", 0.6831, 0.6622, 0.7431], ["O", 0.8534, 0.8125, 0.4815], ["O", 0.3139, 0.7818, 0.4335], ["O", 0.2943, 0.8634, 0.6723], ["O", 0.157, 0.4863, 0.9285], ["O", 0.9682, 0.0391, 0.5092], ["O", 0.5175, 0.0568, 0.2396], ["Al", 0.4329, 0.1997, 0.2539], ["Al", 0.7828, 0.326, 0.1882], ["O", 0.9281, 0.3206, 0.226], ["O", 0.346, 0.799, 0.1879], ["O", 0.6385, 0.8587, 0.3254], ["O", 0.1075, 0.8725, 0.8561], ["O", 0.1349, 0.3107, 0.8188], ["Al", 0.9901, 0.8489, 0.2075], ["Nb", 0.1237, 0.6168, 0.0441], ["O", 0.14, 0.4454, 0.6048], ["Al", 0.4237, 0.2957, 0.4831], ["Al", 0.0372, 0.9506, 0.9709], ["O", 0.5798, 0.0829, 0.7119], ["Al", 0.4873, 0.2196, 0.7031], ["O", 0.2585, 0.5892, 0.283], ["Al", 0.8237, 0.0738, 0.2007], ["Al", 0.0972, 0.3666, 0.485], ["O", 0.7581, 0.6948, 0.0708], ["O", 0.5322, 0.2193, 0.399], ["Al", 0.0837, 0.0055, 0.4055], ["O", 0.9525, 0.2046, 0.6972], ["Nb", 0.8334, 0.5642, 0.7563], ["O", 0.1299, 0.2522, 0.0575], ["O", 0.6988, 0.3912, 0.4104], ["O", 0.9973, 0.5572, 0.7527], ["Al", 0.3349, 0.8988, 0.525], ["O", 0.8786, 0.7418, 0.7578], ["Nb", 0.4298, 0.7406, 0.0349], ["O", 0.7475, 0.1898, 0.2764], ["Al", 0.7386, 0.8188, 0.7484], ["O", 0.7194, 0.8994, 0.8848], ["Al", 0.8003, 0.6204, 0.2064], ["Al", 0.4336, 0.4886, 0.6234], ["O", 0.4934, 0.2733, 0.1287], ["O", 0.2811, 0.6494, 0.0328], ["O", 0.2197, 0.0063, 0.4969], ["O", 0.3039, 0.1286, 0.1917], ["Al", 0.7875, 0.8636, 0.344], ["Al", 0.0722, 0.3651, 0.9693], ["O", 0.9454, 0.3505, 0.4865], ["O", 0.7406, 0.4802, 0.152], ["O", 0.1021, 0.8738, 0.3261], ["O", 0.6977, 0.6334, 0.3238], ["O", 0.7848, 0.2273, 0.5369], ["Al", 0.2279, 0.1324, 0.5858], ["Nb", 0.1796, 0.4747, 0.757], ["O", 0.6734, 0.0404, 0.4599], ["O", 0.7421, 0.2491, 0.0573], ["O", 0.1338, 0.9735, 0.0911], ["Nb", 0.5999, 0.5248, 0.3831], ["O", 0.8915, 0.9647, 0.2903], ["O", 0.0268, 0.6867, 0.9378], ["Al", 0.8755, 0.1824, 0.9816], ["Al", 0.6825, 0.5487, 0.0149], ["Al", 0.6872, 0.1945, 0.4191], ["O", 0.5811, 0.0872, 0.9769], ["O", 0.5416, 0.6239, 0.0351], ["O", 0.8743, 0.7524, 0.269], ["O", 0.7801, 0.9486, 0.6634], ["O", 0.9293, 0.8736, 0.0539], ["O", 0.564, 0.5732, 0.5379], ["Al", 0.1564, 0.9252, 0.7214], ["Al", 0.3049, 0.4516, 0.3438], ["O", 0.3565, 0.4459, 0.4947], ["Al", 0.0178, 0.4331, 0.2484], ["Nb", 0.5709, 0.2741, 0.9893], ["O", 0.9323, 0.1138, 0.1069], ["O", 0.7669, 0.1648, 0.8529], ["O", 0.1399, 0.416, 0.3484], ["Nb", 0.2387, 0.7487, 0.2906], ["O", 0.0861, 0.1214, 0.3077], ["O", 0.0495, 0.4751, 0.1041], ["O", 0.9993, 0.0867, 0.8995], ["O", 0.0403, 0.8532, 0.6497], ["O", 0.1892, 0.6602, 0.7585], ["O", 0.0918, 0.7264, 0.1731], ["O", 0.5995, 0.8371, 0.6502], ["O", 0.367, 0.1931, 0.5965], ["Al", 0.5739, 0.0012, 0.1068], ["Al", 0.8435, 0.2766, 0.7782], ["Al", 0.7741, 0.847, 0.032], ["Al", 0.0721, 0.1737, 0.7958], ["O", 0.8294, 0.5549, 0.5476], ["O", 0.0603, 0.6521, 0.4751], ["O", 0.3964, 0.7773, 0.8791], ["O", 0.6092, 0.4237, 0.9549], ["O", 0.3416, 0.2975, 0.3402], ["O", 0.8002, 0.5366, 0.9066], ["O", 0.115, 0.2191, 0.5279], ["Al", 0.947, 0.1957, 0.5418], ["Al", 0.04, 0.7314, 0.7847], ["O", 0.4805, 0.253, 0.8496], ["O", 0.9204, 0.5477, 0.2991], ["Al", 0.5677, 0.6894, 0.6421], ["Nb", 0.146, 0.124, 0.1578], ["Al", 0.8045, 0.3915, 0.5356], ["Al", 0.5569, 0.9775, 0.3694], ["O", 0.4722, 0.9617, 0.4982], ["Nb", 0.9131, 0.6494, 0.4368], ["O", 0.5263, 0.8672, 0.0625], ["O", 0.7919, 0.3999, 0.698]]}, "run_times": ["r²SCAN and HSE06 on the channel's crystal in our DFT code (8 atoms): 8 s on 16 vCPUs (Intel Xeon).", "melt and quench of the insulator on the channel with PET-MAD, 10 runs (288 atoms): 848 to 2,480 s each on 16 vCPUs (AMD EPYC, Intel Xeon).", "r²SCAN relaxation of the stack in our DFT code, 10 runs (384 atoms): 169 to 578 s each on 16 vCPUs (Intel Xeon).", "melt, quench and vibrations of the glass with PET-MAD, on its energy's gradient, 6 runs (119 atoms): 3,544 to 3,651 s each on 4 vCPUs (AMD EPYC).", "r²SCAN relaxation of the glass in our DFT code, 6 runs (119 atoms): 102 to 471 s each on 16 vCPUs (AMD EPYC, Intel Xeon).", "levels of the glass in our DFT code, once with HSE06 and twice with dielectric-dependent PBE0, 6 runs (119 atoms): 171 to 263 s each on 16 vCPUs (AMD EPYC)."]}